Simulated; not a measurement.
{"subject": "Diffusion of one Pt adatom on one layer of pseudomorphic Pt on W(110)", "series": ["Adatoms on one layer of pseudomorphic Pt on W(110), in which the adatom changes", "Pt adatoms on W(110), with a pseudomorphic cap beneath them, in which the cap changes"], "substrate": "The cell has Pt₁₆W₄₈ and one adatom, in 10.95 × 10.95 Å at 109°, and is 22.2 Å high. It was cut from the bcc crystal (a = 3.162 Å in r²SCAN+rVV10), with close-packed rows along x, and its lowest 32 atoms are held. The added element's arrangement is a chosen model, begun on the sites that continue the metal's own stacking, and wasn't compared with others, such as mixed, clustered or misfitted ones. The clean slab was relaxed in each semilocal method, also from one random shake, after which it distorted by up to 0.52 Å in r²SCAN+rVV10 (which lowers the cell by 2.06 eV). Each method keeps its own lowest structure, and the others' began from r²SCAN+rVV10's. No other reconstruction was tried, whatever the real face does.", "method": {"r²SCAN+rVV10": "Plane-wave PAW in the DFT code, with a cutoff of 570 eV (the middle of a smooth one), 3 × 3 k-points centred on Γ, Gaussian smearing of 0.15 eV extrapolated to zero, and a dipole correction. Sites and saddles were run without spin, unless a test of each found a lower magnetic state. Each site and saddle is converged to 0.03 eV/Å on DFT's own forces, and each saddle's DFT curvature along its path is negative or nearly zero, unless a doubt says otherwise. Forces had an SCF tolerance of 1e-6 eV an atom, which is looser than the default. Each energy had the default, and the program's search for lower electronic states.", "PBEsol": "Converged in the same way at its own lattice constant (-0.2%), with a cutoff of 420 eV. Its points began at r²SCAN+rVV10's, and it had no search of its own for other sites or paths.", "RPBE": "Converged in the same way at its own lattice constant (+1.1%), with a cutoff of 420 eV. Its points began at r²SCAN+rVV10's, and it had no search of its own for other sites or paths.", "search": "The learned potential PET-MAD-S v1.6.0, corrected to this case's 13 r²SCAN+rVV10 points, proposed the structures. From 9 unlike places it found 1 site and traced 2 paths between sites, and 3 exchanges with one surface atom, of which DFT followed the lowest if it came within about 0.6 eV of the hops. Every energy here is DFT's, but which sites a saddle joins, and the stability of each point in other directions, rest on that corrected potential. An exchange that DFT didn't follow can still end far below the adatom's lowest site.", "left_out": "The energies have no zero-point or thermal part, and no spin–orbit coupling. The cell is neutral, and the surface has no defects but those named."}, "known_errors": ["No measurement on a strained, capped, alloyed or partly covered metal was compared. Against 87 measured barriers on flat faces, mostly of metals, r²SCAN+rVV10's median error is 26% (0.08 eV), more often too high than too low, which misses our mark of 20%. Between cases that share an adatom or a substrate and differ by over 0.1 eV, it has the right order in 169 of 186 pairs, with a mean error of 47% of the mean difference. The measurements have errors too, and those of different laboratories sometimes differ severalfold. On the 67 that all three have, the median errors are 25% in r²SCAN+rVV10, 26% in PBEsol and 19% in RPBE.", "Against 26 measured adsorption energies of metal atoms, nearly all on metals, r²SCAN+rVV10's median error is 26% (0.53 eV; always guessing the measured median gives 15%), and it binds too strongly in 21. That misses our mark of 10%.", "A harder search from other starts, begun on another potential, was made for 24 random cases of this sort. It changed none of 31 barriers by over 0.03 eV, and 2 more had a value in only one of the searches. Rearranged structures are only met by chance, and it met one over 0.1 eV below the usual search's lowest in 1 of those cases. In one its lowest site was 1.6 eV (20%) higher.", "In 15 random cases on flat metals, two more layers with a finer k-mesh and more vacuum changed barriers by a mean of 0.01 eV (2% of their mean size) and at most 0.03 eV, and adsorption energies by a mean of 0.04 eV (1% or less of their mean size) and at most 0.14 eV. In 1 case the larger cell gave no barrier. In one more the two cells' lowest sites were unlike structures, 2.8 eV apart.", "In 11 random cases on flat metals, a wider cell changed barriers by a mean of 0.01 eV (3% of their mean size) and at most 0.07 eV, and adsorption energies by a mean of 0.04 eV (1% of their mean size) and at most 0.11 eV. In one more the two cells' lowest sites were unlike structures, 1.1 eV apart."], "meanings": "An adsorption energy is from the clean slab and the free atom, and is negative where the atom binds. A barrier for hopping is the highest saddle on the lowest route that was found from the adatom's lowest site to a copy of it, less that site's energy. A structure counts as rearranged, and not as a site, if an atom of the slab has left its place, or if the adatom lies over 2 Å below where it would touch the slab from above (by covalent radii).", "energies_eV": {"barrier for hopping, in the easiest direction": {"r²SCAN+rVV10": 0.406, "PBEsol": 0.445, "RPBE": 0.336}, "adsorption energy": {"r²SCAN+rVV10": -4.87, "PBEsol": -5.124, "RPBE": -3.924}}, "agreement_between_methods": ["The barrier for hopping spans 0.109 eV among these 3 methods, or 28% of their mean size.", "The adsorption energy spans 1.200 eV among these 3 methods, or 26% of their mean size.", "They agree on the sign of each energy that more than one of them gives."], "rates_per_second": {"about": "At 25, 100, 250 and 400 °C, for crossing one copy of that saddle from the site that its barrier counts from, by transition-state theory with no tunnelling or recrossing. Every method takes r²SCAN+rVV10's prefactors, which treat the adatom alone, on a held slab, as a quantum harmonic oscillator. The prefactors haven't been checked against measurements, and an error of 0.1 eV in a barrier changes a rate 49-fold at 25 °C and 5.6-fold at 400 °C.", "hopping, in the easiest direction": {"prefactor": "1.1e12, 1.1e12, 1.1e12, 1.1e12 (from vibrations of 1.0, 2.5 and 4.1 THz at the site, and 2.3 and 4.4 THz across the saddle)", "r²SCAN+rVV10": "1.5e5, 3.5e6, 1.3e8, 9.7e8", "PBEsol": "3.2e4, 1.0e6, 5.5e7, 5.0e8", "RPBE": "2.2e6, 3.1e7, 6.2e8, 3.3e9", "fastest_over_slowest": "70, 30, 11, 6.5"}}, "routes_in_r²SCAN+rVV10": {"barrier for hopping, in the easiest direction": "Routes of this height span the whole plane. On the corrected potential one of them has 1 move, of 2.7 Å, and advances by (2.7, 0.0) Å."}, "sites_and_saddles_in_r²SCAN+rVV10": {"lowest site": {"place": "0.2 Å from a long bridge (the lattice's own site)", "nearest_neighbours_A": "2 Pt at 2.59, 1 Pt at 2.72, 1 Pt at 3.05", "height_over_the_clean_slab's_outermost_atom_A": 1.94, "most_displaced_atom_of_the_slab": "Pt, by 0.10 Å", "adatom's_Bader_charge_e": -0.25, "adatom's_Hirshfeld_moment_muB": 0.0, "change_in_the_work_function_eV": -0.03, "atoms_around_the_adatom_A": "Pt 0.00 0.00 0.00; Pt 1.14 1.24 -1.97; Pt -0.79 -1.49 -1.97; Pt -1.59 1.12 -1.90; Pt 1.93 -1.36 -1.93; W -0.26 0.18 -4.04"}, "saddle of the hop": {"energy_over_the_lowest_site_eV": 0.406, "place": "a short bridge", "nearest_neighbours_A": "1 Pt at 2.53, 1 Pt at 2.54", "height_over_the_clean_slab's_outermost_atom_A": 2.1, "most_displaced_atom_of_the_slab": "Pt, by 0.08 Å", "adatom's_Bader_charge_e": -0.27, "adatom's_Hirshfeld_moment_muB": 0.0, "change_in_the_work_function_eV": -0.04, "adatom's_rough_share_of_the_motion_along_the_path": 0.95, "atoms_around_the_adatom_A": "Pt 0.00 0.00 0.00; Pt -0.44 1.29 -2.13; Pt 0.55 -1.28 -2.13; Pt -2.15 -1.29 -2.05; Pt 2.30 1.25 -2.08; Pt -3.17 1.25 -2.09; Pt 3.30 -1.29 -2.09"}}, "clean_surface": {"work_function_eV": {"r²SCAN+rVV10": 4.88, "PBEsol": 4.96, "RPBE": 4.65}, "top_layer's_d_band_centre_from_the_Fermi_level_eV": {"r²SCAN+rVV10": {"Pt": -2.97}}}, "free_atom": {"moment_muB": {"r²SCAN+rVV10": 2.0, "PBEsol": 2.0, "RPBE": 2.0}, "has_fractional_occupations_in": ["PBEsol"]}, "run_times": ["r²SCAN+rVV10 relaxation of a bulk metal in the DFT code (1 atoms): 9 s on 8 vCPUs (AMD EPYC).", "r²SCAN+rVV10 relaxation of a clean slab (64 atoms): 609 s on 16 vCPUs (AMD EPYC).", "search for sites and paths on the learned potential PET-MAD-S v1.6.0 (65 atoms): 149 s on 8 vCPUs (AMD EPYC).", "r²SCAN+rVV10 single points that steer the search in the DFT code, 4 runs (65 atoms): 155 to 640 s each on 16 vCPUs (AMD EPYC, AMD EPYC 9755, Intel Xeon).", "search for sites and paths on the learned potential PET-MAD-S v1.6.0, corrected to the DFT points so far, 2 runs (65 atoms): 183 to 266 s each on 8 vCPUs (AMD EPYC, Intel Xeon).", "r²SCAN+rVV10 points that settle a minimum, and its search for lower states, in the DFT code (65 atoms): 795 s on 16 vCPUs (AMD EPYC).", "r²SCAN+rVV10 points that settle a saddle, and its search for lower states, in the DFT code (65 atoms): 837 s on 16 vCPUs (AMD EPYC).", "r²SCAN+rVV10 single point of a clean slab, with the search for lower states, in the DFT code (64 atoms): 712 s on 16 vCPUs (Intel Xeon).", "r²SCAN+rVV10 states of a free atom in the DFT code (1 atoms): 323 s on 8 vCPUs (AMD EPYC).", "r²SCAN+rVV10 single points for the adatom's vibrations in the DFT code, 2 runs (65 atoms): 388 to 784 s each on 16 vCPUs (AMD EPYC, AMD EPYC 9755).", "PBEsol relaxation of a bulk metal in the DFT code (1 atoms): 8 s on 8 vCPUs (AMD EPYC).", "PBEsol relaxation of a clean slab, 2 runs (64 atoms): 25 to 195 s each on 16 vCPUs (AMD EPYC).", "PBEsol single point of a clean slab, with the search for lower states, in the DFT code (64 atoms): 223 s on 16 vCPUs (AMD EPYC).", "PBEsol states of a free atom in the DFT code (1 atoms): 16 s on 8 vCPUs (AMD EPYC).", "PBEsol points that settle a minimum, and its search for lower states, in the DFT code (65 atoms): 223 s on 16 vCPUs (AMD EPYC).", "PBEsol points that settle a saddle, and its search for lower states, in the DFT code (65 atoms): 198 s on 16 vCPUs (AMD EPYC).", "RPBE relaxation of a bulk metal in the DFT code (1 atoms): 7 s on 8 vCPUs (AMD EPYC).", "RPBE relaxation of a clean slab, 2 runs (64 atoms): 23 to 197 s each on 16 vCPUs (AMD EPYC).", "RPBE single point of a clean slab, with the search for lower states, in the DFT code (64 atoms): 238 s on 16 vCPUs (AMD EPYC).", "RPBE states of a free atom in the DFT code (1 atoms): 24 s on 8 vCPUs (AMD EPYC).", "RPBE points that settle a minimum, and its search for lower states, in the DFT code (65 atoms): 367 s on 16 vCPUs (Intel Xeon).", "RPBE points that settle a saddle, and its search for lower states, in the DFT code (65 atoms): 489 s on 16 vCPUs (Intel Xeon)."]}